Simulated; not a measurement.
{"formula": "Cs3BP2", "space_group": "C2/c", "property": "electronic permittivity and Born charges", "method": {"name": "HSE06 perturbation theory, with the ions held, on the structure from r²SCAN+rVV10", "program": "dft", "known_error": "In our tests of HSE06 on 19 crystals without moments, the electronic permittivity was typically 2% from the measured one, and at worst 35% too low."}, "notes": ["The indices and the reflectance, at normal incidence, hold well below the gap and above the vibrations, and the polarisability is by Clausius and Mossotti's relation. A single permittivity is a mean over directions, and the single index and the reflectance follow from the mean electronic permittivity. The principal indices are listed lowest first, and the birefringence is their spread.", "Tensors have x along a and y in the plane of a and b, and a Born tensor is that of the atom at its site's listed position, with a row for each direction of the field. An element's sites are numbered in the structure's order.", "The structure's stability wasn't tested in HSE06.", "The remaining notes are on the crystal's structure and ground state.", "The gap in r²SCAN+rVV10 is typically 20 to 30% too narrow, by our tests."], "values": {"electronic_permittivity": 4.25, "refractive_index": 2.06, "principal_refractive_indices": [1.932, 1.943, 2.286], "birefringence": 0.354, "reflectance_below_the_gap": 0.12, "electronic_polarisability_Å3_per_formula_unit": 26.8, "electronic_permittivity_tensor": [[4.81, 0, -0.66], [0, 3.73, 0], [-0.66, 0, 4.2]], "born_charges_e": [{"site": "Cs1", "mean": 1.3, "tensor": [[1.36, 0, -0.1], [0, 1.18, 0], [-0.07, 0, 1.37]]}, {"site": "Cs2", "mean": 1.16, "tensor": [[1.07, 0.12, 0.13], [0.1, 1.25, 0.09], [0.11, 0.09, 1.15]]}, {"site": "B", "mean": 0.74, "tensor": [[2.6, 0, -2.16], [0, -0.9, 0], [-2.2, 0, 0.53]]}, {"site": "P", "mean": -2.18, "tensor": [[-3.05, -0.07, 1.0], [-0.02, -1.39, -0.03], [1.02, 0.01, -2.1]]}]}, "structure": {"cell": {"a": 9.76, "b": 9.581, "c": 9.824, "beta": 109.77}, "sites": [["Cs", "4e", 0, 0.1593, 0.25], ["Cs", "8f", 0.2032, 0.4495, 0.9823], ["B", "4e", 0, 0.788, 0.25], ["P", "8f", 0.1188, 0.2142, 0.6481]], "relaxed_in": "r²SCAN+rVV10", "starting_structure": "a measured one from the Crystallography Open Database"}, "ground_state": {"method": "r²SCAN+rVV10", "program": "dft", "energy_above_hull_meV_per_atom": 0, "magnetic_order": "none"}, "run_times": {"this_property": ["HSE06 single point (12 atoms, 12 k-points): 12 s on 16 vCPUs (AMD EPYC).", "HSE06 DFPT permittivity and Born charges with their ground state (12 atoms, 12 k-points, further k-points of its own for the field's response): 51 s on 32 vCPUs (AMD EPYC).", "Together these used 30 vCPU-minutes."]}}